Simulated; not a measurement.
{"formula": "ZnAl2SeS3", "space_group": "P1", "property": "Seebeck coefficient against doping and temperature", "of": {"carriers": "electrons"}, "method": {"name": "Boltzmann equation at a constant relaxation time, on r²SCAN's bands with spin–orbit coupling", "program": "The DFT code and BoltzTraP2 26.3.1", "known_error": "In our only tests with gaps over 1 eV in r²SCAN, on three oxides and TiCoSb, whose gaps reach 2.2 eV, it fell short of all 14 measured coefficients, typically by a third."}, "notes": ["BoltzTraP2 interpolated the bands from 556 k-points that symmetry leaves distinct, and misses further points near the edges by about 1 meV.", "Each mass is that of one parabolic band with as many electrons and the same conductivity or Seebeck coefficient.", "The values without an axis are for grains of all orientations side by side. In so low a symmetry the axes are the conductivity's principal ones, which are found anew at each doping and temperature.", "While one sign of carrier conducts, the coefficient depends on how the relaxation time changes with energy, and not on its length. The second set of values has scattering in proportion to the density of states, which in doped crystals missed measurements by more, nearly always falling short, and sometimes had the wrong sign.", "Doping only moves the Fermi level in the static crystal's bands, which is crude at 10²¹ per cm³. Phonon drag and polarons are left out, and whether the crystal can be so doped or so heated isn't calculated.", "The remaining notes are on the crystal's structure and ground state.", "The gap in r²SCAN is typically 20 to 30% too narrow, by our tests."], "values": {"net_doping_per_cm3": [1e+18, 1e+19, 1e+20, 1e+21], "seebeck_coefficient_microvolt_per_K": {"300 K": [-389, -203, -94, -35], "600 K": [-521, -328, -173, -70], "900 K": [-608, -412, -234, -101]}, "seebeck_coefficient_with_scattering_by_density_of_states_microvolt_per_K": {"300 K": [-330, -146, -22, -11], "600 K": [-422, -229, -74, -24], "900 K": [-491, -296, -125, -37]}, "seebeck_coefficient_by_axis_microvolt_per_K": {"best conducting": {"300 K": [-383, -195, -78, -34], "600 K": [-499, -307, -153, -69], "900 K": [-585, -390, -217, -102]}, "second": {"300 K": [-390, -205, -100, -36], "600 K": [-529, -337, -182, -74], "900 K": [-619, -423, -245, -109]}, "third": {"300 K": [-411, -226, -117, -35], "600 K": [-558, -365, -197, -65], "900 K": [-633, -436, -249, -89]}}, "conductivity_over_relaxation_time_1e18_per_ohm_m_s": {"300 K": [0.074, 0.73, 6.9, 58], "600 K": [0.07, 0.69, 6.6, 57], "900 K": [0.065, 0.65, 6.3, 55]}, "conductivity_over_relaxation_time_by_axis_1e18_per_ohm_m_s": {"best conducting": {"300 K": [0.12, 1.2, 9.6, 63], "600 K": [0.1, 1.0, 8.7, 62], "900 K": [0.088, 0.86, 7.9, 61]}, "second": {"300 K": [0.061, 0.6, 6.0, 57], "600 K": [0.06, 0.59, 5.9, 56], "900 K": [0.059, 0.58, 5.8, 55]}, "third": {"300 K": [0.038, 0.39, 5.0, 54], "600 K": [0.046, 0.47, 5.3, 52], "900 K": [0.05, 0.51, 5.3, 48]}}, "fermi_level_above_the_conduction_band_bottom_eV": {"300 K": [-0.05, 0.02, 0.15, 0.41], "600 K": [-0.17, -0.04, 0.12, 0.4], "900 K": [-0.31, -0.13, 0.07, 0.38]}, "conductivity_mass_in_electron_masses": {"300 K": [0.38, 0.38, 0.41, 0.49], "600 K": [0.4, 0.41, 0.42, 0.5], "900 K": [0.43, 0.43, 0.45, 0.52]}, "seebeck_mass_in_electron_masses": {"300 K": [0.44, 0.46, 0.72, 1.2], "600 K": [0.62, 0.64, 0.82, 1.2], "900 K": [0.81, 0.82, 0.92, 1.2]}, "highest_power_factor_over_relaxation_time_1e10_W_per_m_K2_s": {"300 K": 8.3, "600 K": 28, "900 K": 55}, "doping_at_that_power_factor_per_cm3": {"300 K": 4e+20, "600 K": 6e+20, "900 K": 9e+20}, "seebeck_coefficient_at_that_power_factor_microvolt_per_K": {"300 K": -60, "600 K": -91, "900 K": -108}, "with_a_coefficient_of_at_least_100_microvolt_per_K": {"highest_power_factor_over_relaxation_time_1e10_W_per_m_K2_s": {"300 K": 5.4, "600 K": 28}, "doping_at_that_power_factor_per_cm3": {"300 K": 8e+19, "600 K": 4e+20}, "seebeck_coefficient_at_that_power_factor_microvolt_per_K": {"300 K": -101, "600 K": -101}}, "gap_of_these_bands_eV": 3.34}, "structure": {"cell": {"a": 5.372, "b": 5.39, "c": 6.426, "alpha": 113.88, "beta": 114.01, "gamma": 90.69}, "sites": [["Zn", "1a", 0, 0, 0], ["Al", "1a", 0.5086, 0.491, 0.0001], ["Al", "1a", 0.7641, 0.2562, 0.5094], ["Se", "1a", 0.3849, 0.8654, 0.2738], ["S", "1a", 0.1333, 0.1308, 0.7469], ["S", "1a", 0.6261, 0.6108, 0.747], ["S", "1a", 0.875, 0.3784, 0.2555]], "relaxed_in": "r²SCAN", "starting_structure": "a calculated one from the Open Quantum Materials Database"}, "ground_state": {"method": "r²SCAN", "program": "dft", "energy_above_hull_meV_per_atom": 8, "magnetic_order": "none"}, "notes_on_the_results": {"notes": ["The bands have a gap of 3.34 eV, against a gap of 3.34 eV without spin–orbit coupling.", "Within 0.3 eV of their bottom, the conduction bands have minima at Γ (one valley), at Γ (one valley, 0.11 eV higher), at the zone-boundary point k = (0, 0, 0.5) (one valley, 0.14 eV higher) and at the zone-boundary point k = (0, 0, 0.5) (one valley, 0.20 eV higher). Here k is in the reciprocal axes of the conventional cell. Valleys with a barrier of under 15 meV between them count as one.", "The highest power factor is sought among the dopings of 10¹⁷ to 10²¹ per cm³ that give the coefficient the carriers' own sign, and leave the Fermi level within 0.5 eV of the gap. At 300 and 600 K its coefficient is under 100 μV/K in size, so the carriers' own conduction of heat would leave a poor thermoelectric."]}, "run_times": {"this_property": ["r²SCAN+SOC single point with band energies, 3 runs (7 atoms, 72 k-points): from 14 s (bands at 148 k-points) to 24 s (bands at 140 k-points) on 16 vCPUs, summing to 62 s.", "BoltzTraP2, band interpolation and Boltzmann transport (7 atoms, 16 bands, 556 irreducible k-points): 15 s on 4 vCPUs (Intel Xeon).", "BoltzTraP2, band interpolation and search for valleys (7 atoms, 16 bands, 556 irreducible k-points): 9 s on 4 vCPUs (Intel Xeon).", "Together these used 18 vCPU-minutes."]}}